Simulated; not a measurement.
{"formula": "GdYScSbO7", "space_group": "Imma", "property": "Mössbauer parameters", "of": {"nucleus": "121Sb"}, "method": {"name": "r²SCAN", "program": "dft", "known_error": "In our tests its isomer shifts missed 16 measured ones by 0.5 mm/s on average, and its quadrupole couplings missed 83 measured ones of various elements, three of them Sb's, by 10% in the median."}, "notes": ["The parameters are for atoms at rest. Velocities are for the γ ray of 37.13 keV. The coupling is eQVzz, for the ground level's tabulated quadrupole moment Q of −543 mb (Stone, IAEA, INDC(NDS)-0833, 2021).", "The hyperfine field rests on the calculated magnetic order, leaves out its orbital and dipolar parts, and isn't given as a value. At Sb in Pd₂MnSb it was 15% too large (Phys. Rev. C 13, OSTI 7362589).", "The isomer shift is against InSb, from the density at the nucleus by a straight line that is fitted to the measured shifts of 16 sites. In our tests that line put InSb itself at +0.47 mm/s, and not at zero. How well it ranks similar crystals hasn't been tested.", "Spin–orbit coupling is left out, which can move the gradients at and beside Gd and Sb. In our tests it moved some heavy elements' by next to nothing, and Bi's in Bi₂Se₃ by over half.", "The gradients are those of the magnetic state, whose order, uneven filling of the orbitals or slight distortion can give a site a gradient or an asymmetry that the structure's symmetry forbids.", "The remaining notes are on the crystal's structure and ground state.", "The gap in r²SCAN is typically 20 to 30% too narrow, by our tests.", "r²SCAN can choose the wrong magnetic order, or give one to a crystal that really has none."], "values": {"sites": {"Sb": {"isomer_shift_mm_per_s": 8.21, "quadrupole_coupling_mm_per_s": -5.14, "Vzz_1e21_V_per_m2": 11.7, "asymmetry": 0.34, "Vzz_axis": "at 79° to its shortest bond (to O)", "contact_hyperfine_field_T": null}}}, "structure": {"cell": {"a": 7.308, "b": 7.404, "c": 10.357}, "sites": [["Gd", "4a", 0, 0, 0], ["Y", "4c", 0.25, 0.25, 0.25], ["Sc", "4d", 0.25, 0.25, 0.75], ["Sb", "4b", 0, 0, 0.5], ["O", "4e", 0, 0.25, 0.1322], ["O", "4e", 0, 0.25, 0.4292], ["O", "4e", 0, 0.25, 0.8478], ["O", "16j", 0.1991, 0.0292, 0.6259]], "relaxed_in": "r²SCAN", "starting_structure": "a calculated one from the Materials Project"}, "ground_state": {"method": "r²SCAN", "program": "dft", "energy_above_hull_meV_per_atom": 0, "magnetic_order": "antiferromagnetic"}, "notes_on_the_results": {"notes": ["At Sb the calculation gives a contact hyperfine field of size 0.9 T.", "By Löwdin's projections, Sb's valence shell holds 0.97 s and 1.78 p electrons, of which the p orbital along the axis of Vzz holds 0.59 electrons, and the two across it 0.60 each on average. These counts move charge from anions to cations, so they compare only between sites with like neighbours, and to about 0.03 electron. In our tests an imbalance of under 0.2 electron followed the gradient poorly. In a few test crystals an s electron was worth about −19 mm/s of shift, and a p electron +1."]}, "run_times": {"this_property": ["r²SCAN single point with electric field gradients (22 atoms, 5×5×5 k-mesh, spin-polarised): 49 s on 16 vCPUs (Intel Xeon).", "r²SCAN single point (22 atoms, 5×5×5 k-mesh, spin-polarised): 56 s on 16 vCPUs (Intel Xeon).", "Together these used 28 vCPU-minutes."]}}